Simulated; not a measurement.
{"property": "XPS core-level shifts at a defect", "host": "monoclinic HfO₂", "formula": "HfO2", "space_group": "P2_1/c", "defect": "Au on a site of Hf", "symbol": "Au_Hf(+1)", "charge": 1, "series": ["Core-level shifts of Au in monoclinic HfO₂", "Core-level shifts of the host's atoms around a guest on a site of Hf in monoclinic HfO₂"], "method": "Every value is calculated by DFT, and not measured, in the plane-wave PAW program VASP 6.6.1. The cell has 144 sites, on a lattice from r²SCAN in our DFT code, with one mean-value k-point, a cutoff of 410 eV and the PAW files Au, Hf_sv_GW and O. The start is the lowest state of this charge in an earlier search of many sites, shapes and spins, in r²SCAN and HSE06. Its relaxation is in the meta-GGA r²SCAN, as a closed shell. That state's bonds, charges and core levels are used to choose at most three atoms, within 5.5 Å of the defect. On that structure, r²SCAN, the screened hybrid HSE06 and the GGA PBEsol give each one's binding energy as the difference of two total energies (ΔSCF), without and with a whole core hole. Its electron leaves the cell, the valence electrons relax, and the atoms and the other core electrons are held. The hole has no spin, and there is no spin–orbit coupling. Such an energy holds a constant of the PAW file, so only its shift is given, from a reference in the same supercell. Our own code aligns each cell with the perfect one by its far atoms' core levels, and takes out the potential of a charged defect's images, as Kumagai and Oba's point charges (Phys. Rev. B 89, 195205) in the crystal's calculated static permittivity. Bader charges are from critic2, with the smooth valence density summed in the whole density's basins, so they can differ from all-electron ones. The warm-ups start from neutral atoms' density, which in a charged cell draws a harmless warning from VASP's mixer (BRMIX).", "definitions": "A positive shift is to a higher binding energy. It's that between two peaks of one sample, with one Fermi level, in the limit of few defects. A defect that moves the Fermi level also moves all the peaks together, which isn't counted. A charged defect's own potential is counted, with no screening by free carriers or by a nearby defect of the other sign. The initial-state part is from the Kohn–Sham core level in the ground state, and the screening part is the rest, which is negative where the electrons screen the hole better than at the reference. The final state is the one that an SCF with a closed shell reached, and there are no satellites, widths or intensities. Few atoms lie beside a dilute defect, so a shift doesn't show that its peak could be seen. A small v is a vacancy.", "lab_check": "This method missed its lab check, whose mark was a mean miss of 25%. On 36 shifts of a host's atom with one or two known bonds changed, r²SCAN's mean miss was 0.63 eV, or 56% of the measured shifts' mean size (59% in HSE06 and 52% in PBEsol). Of the 34 that were measured at 0.3 eV or more, it gave 33 the right sign and 1 almost no shift, but it gave the smaller shift of Si–H in silicon the wrong sign. All are lines of O, C, Si, Ge or As, so no metal's line was checked, and none was measured at a lone defect in a bulk crystal. They are of the same bond at a surface, at an interface or in a film, where its strain, screening and charge differ. Our shift was too large in 13 of the 14 where our defect was charged (mostly O–H), and too small in 15 of the 22 where it was neutral. On 6 shifts between two forms of a guest, mostly in heavily doped or implanted samples, r²SCAN's mean miss was 2.55 eV (89%), with every sign right. Most of that miss is from two shifts in SiO₂ between forms of opposite charge, which it made about 2.5 times too large.", "known_error": "In our tests in r²SCAN, a cell about twice as large moved 35 shifts at 16 charged defects by a mean 0.02 eV (1.5% of their mean size) and at most 0.08, and 12 shifts at 6 neutral ones by a mean 0.04 eV (6%) and at most 0.15, at a deep defect in silicon. A cutoff of 600 eV with harder PAW files for the light elements moved 20 shifts by a mean 0.01 eV (0.7%). Like atoms' core levels in the perfect cells differ by up to 0.04 eV, and mostly by under 0.01, so a shift of under 0.1 eV means little. Searching 47 defects again, with three times the random moves, found a state that was over 0.1 eV lower at 5 of their 154 stable charges (3%), all in oxides.", "notes": ["Au's PAW file holds its 5s and 5p shells frozen. It wasn't tested, but in our tests on gas molecules such files made W's and Pt's 4f shifts 31 and 4% larger than all-electron ΔSCF's in PySCF."], "lines": [{"line": "Au 4f", "atom": "Au1", "which": "the defect's own Au", "neighbours_in_r²SCAN": "6 O at 1.97 to 2.11 Å", "Bader_charge_in_r²SCAN_e": 1.62, "against": "the line of Au_Hf(-3) in the same crystal", "note": "With the hole the lowest empty level lies only 0.07 eV in r²SCAN and 0.04 eV in PBEsol above the highest filled one, at this k-point, and the far atoms feel only part of the charge that they do of a hole in the perfect crystal (69% in r²SCAN and 59% in PBEsol). So some charge may have fallen towards that hole, or another final state may lie close by, and this shift is less sure.", "shift_eV": {"r²SCAN": 4.89, "HSE06": 5.6, "PBEsol": 4.54}, "agreement_between_methods": "The three methods agree on the sign. They span 1.06 eV, or 21% of their mean size.", "parts_in_r²SCAN_eV": {"initial_state": 6.14, "screening": -1.25}, "alignment_and_images_included_in_r²SCAN_eV": 0.73, "reference_sites_in_r²SCAN": [{"neighbours": "2 O at 1.99 to 2.01 Å and 1 Hf at 2.81 Å", "Bader_charge_e": 0.4}]}, {"line": "O 1s", "atom": "O3", "which": "the O whose bonds the defect changes most, or one of several such, which is on or near a site of its own, 2.0 Å from the nearest part of the defect", "neighbours_in_r²SCAN": "1 Au at 1.98 Å and 2 Hf at 2.10 to 2.13 Å", "Bader_charge_in_r²SCAN_e": -1.02, "against": "the line of O on the same kind of site in the perfect crystal", "note": "With the hole the lowest empty level lies only 0.08 eV in PBEsol above the highest filled one, at this k-point, and the far atoms feel only part of the charge that they do of a hole in the perfect crystal (73% in r²SCAN). So some charge may have fallen towards that hole, or another final state may lie close by, and this shift is less sure.", "shift_eV": {"r²SCAN": 0.97, "HSE06": 1.11, "PBEsol": 0.93}, "shift_from_the_mean_line_of_all_its_sites_eV": {"r²SCAN": 0.73, "HSE06": 0.85, "PBEsol": 0.69}, "agreement_between_methods": "The three methods agree on the sign. They span 0.18 eV, or 18% of their mean size.", "parts_in_r²SCAN_eV": {"initial_state": 1.68, "screening": -0.71}, "alignment_and_images_included_in_r²SCAN_eV": 0.16, "reference_sites_in_r²SCAN": [{"share": 0.5, "neighbours": "4 Hf at 2.14 to 2.25 Å", "Bader_charge_e": -1.35, "shift_from_the_mean_eV": 0.24}, {"is_this_atom's": true, "share": 0.5, "neighbours": "3 Hf at 2.04 to 2.14 Å", "Bader_charge_e": -1.29, "shift_from_the_mean_eV": -0.24}]}, {"line": "O 1s", "atom": "O8", "which": "of the O at and around the defect, the one with the largest negative initial-state shift, which is on or near a site of its own, 2.8 Å from the nearest part of the defect", "neighbours_in_r²SCAN": "3 Hf at 2.06 to 2.12 Å", "Bader_charge_in_r²SCAN_e": -1.29, "against": "the line of O on the same kind of site in the perfect crystal", "shift_eV": {"r²SCAN": -0.52, "HSE06": -0.54, "PBEsol": -0.5}, "shift_from_the_mean_line_of_all_its_sites_eV": {"r²SCAN": -0.28, "HSE06": -0.28, "PBEsol": -0.26}, "agreement_between_methods": "The three methods agree on the sign. They span 0.04 eV, or 8% of their mean size.", "parts_in_r²SCAN_eV": {"initial_state": -0.52, "screening": 0.0}, "alignment_and_images_included_in_r²SCAN_eV": 0.15, "reference_sites_in_r²SCAN": [{"is_this_atom's": true, "share": 0.5, "neighbours": "4 Hf at 2.14 to 2.25 Å", "Bader_charge_e": -1.35, "shift_from_the_mean_eV": 0.24}, {"share": 0.5, "neighbours": "3 Hf at 2.04 to 2.14 Å", "Bader_charge_e": -1.29, "shift_from_the_mean_eV": -0.24}]}], "structure_in_r²SCAN": {"shape": "One Au lies on a 7-fold site of Hf, with 6 O at 1.97 to 2.11 Å.", "largest_force_eV_per_Å": 0.02, "triplet_above_the_closed_shell_at_this_structure_and_k_point_eV": 1.78, "nearest_and_most_shifted_atoms": {"columns": "atom, x, y and z (Å from the defect's middle), Bader charge (e), and initial-state shift (eV; Au 4f, Hf 4f and O 1s) from its own site in the perfect crystal, or for one of the defect's own atoms from its reference", "rows": ["Au1 0.000 0.000 0.000 +1.62 +6.14", "O2 1.727 0.954 0.054 -1.04 +1.43", "O3 0.711 -0.810 1.666 -1.02 +1.68", "O4 0.993 -1.514 -0.925 -1.06 +1.14", "O5 -1.087 1.427 0.966 -1.14 +1.28", "O6 -1.601 -1.159 0.664 -1.14 +1.04", "O7 -0.743 1.183 -1.580 -1.14 +0.90", "O8 -1.384 -1.336 -2.064 -1.29 -0.52", "Hf9 2.474 0.340 1.991 +2.65 +0.28", "Hf10 -0.542 -2.335 2.385 +2.66 +0.33", "Hf11 -2.771 0.317 1.956 +2.65 +0.25", "O12 1.203 1.782 2.669 -1.29 +0.24", "Hf13 -2.313 2.452 -0.681 +2.65 +0.19", "Hf14 -2.300 -2.696 -0.728 +2.67 +0.06", "O15 -3.482 0.983 0.084 -1.29 +0.23", "Hf16 0.288 -2.235 -2.866 +2.65 -0.03", "O17 3.934 1.457 0.955 -1.33 +0.39"]}, "references": {"Au_Hf(-3)": "One Au lies between the sites, with 2 O at 1.99 to 2.01 Å and 1 Hf at 2.81 Å. A 7-fold site of Hf is empty, 1.21 Å from the Au."}, "primitive_cell_Å": ["5.1136 0.0000 -0.0068", "0.0000 5.1816 0.0000", "-0.8647 0.0000 5.2237"], "supercell_matrix": [[-1, 2, -1], [1, 2, 1], [2, -1, -1]], "nearest_image_Å": 12.4}, "run_times": ["r²SCAN relaxation in VASP, with core levels and a triplet's single point, 2 runs (144 atoms): 987 to 1,003 s each on 16 vCPUs (AMD EPYC, Intel Xeon).", "r²SCAN relaxation of the perfect cell in VASP, with core levels and Bader charges (144 atoms): 341 s on 16 vCPUs (AMD EPYC).", "r²SCAN single point in VASP, and its Bader charges in critic2, 3 runs (144 atoms): 262 to 354 s each on 16 vCPUs (AMD EPYC).", "r²SCAN single points without a core hole and with each, in VASP, from a semilocal warm-up, 3 runs (144 atoms): 522 to 2,421 s each on 16 vCPUs (AMD EPYC).", "HSE06 single point without a core hole, in VASP, from a semilocal warm-up, 3 runs (144 atoms): 1,096 to 1,553 s each on 16 vCPUs (Intel Xeon).", "HSE06 single point with a core hole, in VASP, from a semilocal warm-up, 6 runs (144 atoms): 1,254 to 1,649 s each on 16 vCPUs (AMD EPYC, Intel Xeon).", "PBEsol single points without a core hole and with each, in VASP, from a semilocal warm-up, 3 runs (144 atoms): 296 to 661 s each on 16 vCPUs (AMD EPYC).", "PBEsol single point without a core hole, in VASP, from a semilocal warm-up (144 atoms): 222 s on 16 vCPUs (AMD EPYC)."]}